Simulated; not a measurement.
{"formula": "K3Tb2ScS6", "space_group": "C2/m", "property": "relaxed structure and formation energy", "method": {"name": "r²SCAN+rVV10", "program": "our DFT code"}, "notes": ["A learned potential took the relaxation's first steps, and DFT finished it. No distortion of lower symmetry was looked for, except any that an order of spins or orbitals brings, so the crystal may be unstable against one.", "The hull is built from a list of measured and predicted phases of these elements, in the same method. Most of those were relaxed by a learned potential and then loosely by DFT, which in a few left the potential's cell as it was.", "A label such as K1 counts that element's sites, in the structure's order.", "The formation energy is relative to bcc K, hcp Tb (taken without spin, though weak 5d moments would lower that metal by about 20 meV per atom in r²SCAN with 4f frozen), hcp Sc (ferromagnetic in r²SCAN+rVV10, unlike the real metal; the moments lower that metal by about 40 meV per Sc atom) and orthorhombic S₈.", "Our list of phases has no other structure of this formula, so none was compared.", "Tb is calculated as trivalent, with its 4f electrons held in the core, so their moment and levels are left out. Its PAW file is pslibrary's, regenerated with an added f projector that was set by agreement with VASP.", "Holding 4f in the core leaves false steps in formation energy from one lanthanide to the next. The energy above the hull mostly cancels these steps. A frozen 4f shell overstates the lanthanides' contraction. In our r²SCAN tests against measured cells, insulators' volumes were typically 2% too large with Pr or Nd and 1 to 2% too small with Dy to Tm, against 0.5% too large with Y, La or Lu.", "The gap in r²SCAN+rVV10 is usually too narrow, but the 4f levels that are left out, above all Pr's and Tb's, can really lie inside a wide gap, and make the real one narrower still."], "values": {"formation_energy_eV_per_atom": -2.144, "energy_above_hull_meV_per_atom": 9, "band_gap_eV": 2.4, "gap_is_direct": false, "least_direct_gap_eV": 2.83, "density_g_per_cm3": 3.77, "volume_Å3_per_atom": 24.68, "magnetic_order_without_4f_moments": "none", "dimensions_of_bonding": 3, "is_polar": false, "nearest_neighbours_Å": {"Sc–S": 2.64, "Tb–S": 2.75, "K–S": 3.12}, "neighbours": {"K1": "6 S (4 at 3.12 and 2 at 3.22 Å) [KS₆ octahedron, angles 75 to 105°]", "K2": "6 S (2 at 3.12, 2 at 3.13 and 2 at 3.20 Å) [KS₆ octahedron, angles 75 to 103°]", "Tb": "6 S at 2.75 Å [TbS₆ octahedron, angles 83 to 95°]", "Sc": "6 S at 2.64 Å [ScS₆ octahedron]", "S1": "1 Sc at 2.64 Å, 2 Tb at 2.75 Å and 3 K (2 at 3.13 and 1 at 3.22 Å)", "S2": "1 Sc at 2.64 Å, 2 Tb at 2.75 Å and 3 K (2 at 3.12 and 1 at 3.20 Å)"}, "shortest_distances_of_other_pairs_Å": {"K–K": 3.94, "Tb–Tb": 3.96, "Tb–Sc": 3.96}, "lowest_mixture_of_other_formulas": [{"formula": "KTbS2", "space_group": "R-3m", "share_of_atoms": 0.667, "formation_energy_eV_per_atom": -2.202, "structure_is_from": "the Materials Project"}, {"formula": "KScS2", "space_group": "R-3m", "share_of_atoms": 0.333, "formation_energy_eV_per_atom": -2.056}], "energy_above_that_mixture_meV_per_atom": 9}, "structure": {"cell": {"a": 6.865, "b": 11.891, "c": 7.61, "beta": 107.53}, "sites": [["K", "2a", 0, 0, 0], ["K", "4g", 0, 0.3311, 0], ["Tb", "4h", 0, 0.1664, 0.5], ["Sc", "2d", 0, 0.5, 0.5], ["S", "4i", 0.2471, 0, 0.7016], ["S", "8j", 0.2272, 0.3398, 0.7011]], "relaxed_in": "r²SCAN+rVV10", "before_relaxation": {"source": "a calculated one from the Alexandria database", "space_group": "C2/m", "cell": {"a": 6.922, "b": 11.991, "c": 7.706, "beta": 107.45}, "sites": [["K", "2a", 0, 0, 0], ["K", "4g", 0, 0.3317, 0], ["Tb", "4h", 0, 0.1665, 0.5], ["Sc", "2d", 0, 0.5, 0.5], ["S", "4i", 0.2462, 0, 0.6989], ["S", "8j", 0.2265, 0.3398, 0.6988]]}}, "notes_on_the_results": {"notes": ["Through its 6 S, Tb shares edges with 3 Tb and 3 Sc. Through its 6 S, Sc shares edges with 6 Tb. That count leaves out K.", "No moments survive from a start with parallel spins.", "The band gap is indirect, from Γ to the zone-boundary point k = (0, 1, 0). The least direct gap lies at a point near k = (0, 0.89, 0). Here k is in the reciprocal axes of the conventional cell."], "on_the_method": {"known_error": "On compounds with a large volume per atom in our tests, it missed measured formation enthalpies by 0.06 eV per atom and volumes by 1.7% on average. Its competing phases and elements may have used any of our builds. Put on one zero, their energies agreed within 0.13 meV per atom in nine of ten, but about one magnetic run in fifty ended in another state."}}, "run_times": {"relaxation_and_ground_state": ["The learned potential PET-OMat, first guess at the structure, which DFT may not use (12 atoms): 7 s on 4 vCPUs (AMD EPYC).", "Our DFT code, r²SCAN+rVV10 single point (12 atoms, 40 k-points, spin-polarised): 19 s on 4 vCPUs (Intel Xeon).", "Our DFT code, r²SCAN+rVV10 single point (12 atoms, 180 k-points): 14 s on 16 vCPUs (Intel Xeon).", "Our DFT code, r²SCAN+rVV10 relaxation (12 atoms, 40 k-points, 5 steps): 10 s on 16 vCPUs (Intel Xeon).", "Our DFT code, r²SCAN+rVV10 single point with band energies (12 atoms, 40 k-points, bands at 76 k-points): 11 s on 16 vCPUs (Intel Xeon).", "Our DFT code, r²SCAN+rVV10 single point with band energies, 2 runs (12 atoms, 40 k-points): 18 s (bands at 18 k-points) and 25 s (bands at 10 k-points) on 4 vCPUs (Intel Xeon).", "Together these used 14 vCPU-minutes."]}}